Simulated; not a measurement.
{"series": "on several surfaces: PO(OMe)₃ binds at X–H and loses OMe as MeOH", "what_changes": "the surface", "about": "These values are gathered from the members' own records, and the series may have further members that aren't given here. A pair of members is compared in the methods that have both. The methods disagree on it if two put it in opposite orders, each by more than any stated margin, and it's otherwise too close to tell if one is within that margin. Signs are counted likewise. A percentage is null where the mean size is within the margin. Agreement between methods doesn't show that they're right.", "quantities": [{"quantity": "the barrier from the lowest earlier minimum on the surface to the saddle, in eV", "methods_and_checks": [{"for": ["Si(100)-(2×1), with one H on each dimer atom"], "about": "Plane-wave PAW DFT on slabs in VASP 6.6.1, with no zero-point terms. A learned potential proposed the structures, r²SCAN+rVV10 converged them, and any other method is a single point on those. This sort of step hasn't been checked against measurements. Where 17 of our saddles' energies from the gas were set against experiments, mostly for small molecules on silicon and metals, r²SCAN+rVV10 was off by 0.38 eV on average (70% of their mean size), and too low in 16. On the same structures the error was 0.30 eV (55%) in rev-vdW-DF2, 0.28 eV (51%) in RPBE. These checks, and any counts of repeated searches, are from calculations in our DFT code, another code. On our DFT code's structures for 81 cases, VASP's barriers and energies differed from that code's by a mean 0.016 eV in r²SCAN+rVV10 (1.4% of their mean size), by 0.009 eV or less in HSE06-D3(BJ) and RPBE (under 1%), and by 0.031 eV in rev-vdW-DF2 (3%). In the 38 quickest of 64 cases that were repeated whole, r²SCAN+rVV10's values differed by a median 0.013 eV (1%). But three of those searches ended with another path or site, and had values up to fourfold, or 1.5 eV, apart. RPBE has no dispersion term, so can put a state that dispersion binds, as it does a large adsorbed molecule, far too high. The methods' agreement is therefore also counted without it. A value “on a cluster” is a hybrid's on the slab, corrected to the named method on a cluster that is cut from it, and so isn't independent of that hybrid's."}, {"for": ["hydroxylated α-Al₂O₃(0001), with 15.3 bridging OH per nm²"], "about": "Plane-wave PAW DFT on slabs in VASP 6.6.1, with no zero-point terms. A learned potential proposed the structures, r²SCAN+rVV10 converged them, and any other method is a single point on those. This sort of step missed our check against measurements. Against 4 measured apparent activation energies, of silanes with silica's OH and of water with Al–CH₃, with zero-point terms added, r²SCAN+rVV10 was off by 0.27 eV on average (31% of their mean size), and too low in 2. On the same structures the error was 0.26 eV (30%) in HSE06-D3(BJ), 0.28 eV (33%) in rev-vdW-DF2, 0.48 eV (56%) in RPBE. Of 5 differences over 0.3 eV between those cases, r²SCAN+rVV10 had the right sign in 3, and was off by 0.45 eV (55%) on average. One reference was measured in supercritical CO₂, and one is our slope through two measured rates. No barrier of a metal precursor, or on a nitride, was checked. As a rough test of energies, one molecule's ligand exchanges in r²SCAN+rVV10 released this share of a whole cycle's measured heat, which includes the film's condensation: 72% for Al₂O₃. These checks, and any counts of repeated searches, are from calculations in our DFT code, another code. On our DFT code's structures for 81 cases, VASP's barriers and energies differed from that code's by a mean 0.016 eV in r²SCAN+rVV10 (1.4% of their mean size), by 0.009 eV or less in HSE06-D3(BJ) and RPBE (under 1%), and by 0.031 eV in rev-vdW-DF2 (3%). In the 38 quickest of 64 cases that were repeated whole, r²SCAN+rVV10's values differed by a median 0.013 eV (1%). But three of those searches ended with another path or site, and had values up to fourfold, or 1.5 eV, apart. RPBE has no dispersion term, so can put a state that dispersion binds, as it does a large adsorbed molecule, far too high. The methods' agreement is therefore also counted without it."}, {"for": ["β-Si₃N₄(0001) with 6.0 NH₂ and 6.0 NH per nm²"], "about": "Plane-wave PAW DFT on slabs in VASP 6.6.1, with no zero-point terms. A learned potential proposed the structures, r²SCAN+rVV10 converged them, and any other method is a single point on those. This sort of step missed our check against measurements. Against 4 measured apparent activation energies, of silanes with silica's OH and of water with Al–CH₃, with zero-point terms added, r²SCAN+rVV10 was off by 0.27 eV on average (31% of their mean size), and too low in 2. On the same structures the error was 0.26 eV (30%) in HSE06-D3(BJ), 0.28 eV (33%) in rev-vdW-DF2, 0.48 eV (56%) in RPBE. Of 5 differences over 0.3 eV between those cases, r²SCAN+rVV10 had the right sign in 3, and was off by 0.45 eV (55%) on average. One reference was measured in supercritical CO₂, and one is our slope through two measured rates. No barrier of a metal precursor, or on a nitride, was checked. As a rough test of energies, one molecule's ligand exchanges in r²SCAN+rVV10 released this share of a whole cycle's measured heat, which includes the film's condensation: 72% for Al₂O₃. These checks, and any counts of repeated searches, are from calculations in our DFT code, another code. On our DFT code's structures for 81 cases, VASP's barriers and energies differed from that code's by a mean 0.016 eV in r²SCAN+rVV10 (1.4% of their mean size), by 0.009 eV or less in HSE06-D3(BJ) and RPBE (under 1%), and by 0.031 eV in rev-vdW-DF2 (3%). In the 38 quickest of 64 cases that were repeated whole, r²SCAN+rVV10's values differed by a median 0.013 eV (1%). But three of those searches ended with another path or site, and had values up to fourfold, or 1.5 eV, apart. RPBE has no dispersion term, so can put a state that dispersion binds, as it does a large adsorbed molecule, far too high. The methods' agreement is therefore also counted without it. A value “on a cluster” is a hybrid's on the slab, corrected to the named method on a cluster that is cut from it, and so isn't independent of that hybrid's."}], "members": [{"member": "Si(100)-(2×1), with one H on each dimer atom", "r²SCAN+rVV10": 2.76, "HSE06-D3(BJ)": 2.77, "rev-vdW-DF2": 2.51, "RPBE": 2.77, "ωB97M-V on a cluster": 3.04}, {"member": "hydroxylated α-Al₂O₃(0001), with 15.3 bridging OH per nm²", "note": "Its own record lists a doubt. Its saddle is very loose, or another motion's.", "r²SCAN+rVV10": 1.78, "HSE06-D3(BJ)": 1.76, "rev-vdW-DF2": 1.59, "RPBE": 2.16}, {"member": "β-Si₃N₄(0001) with 6.0 NH₂ and 6.0 NH per nm²", "r²SCAN+rVV10": 1.65, "CCSD(T) on a cluster": 1.86, "HSE06-D3(BJ)": 1.74, "rev-vdW-DF2": 1.53, "RPBE": 2.27, "ωB97M-V on a cluster": 1.82}], "agreement": {"margin": 0.03, "all methods but RPBE and ωB97M-V on a cluster and CCSD(T) on a cluster": {"on_each_member's_sign": {"agree": 3, "disagree": 0}, "on_each_pair's_order": {"agree": 2, "disagree": 0, "too_close_to_tell": 1}}, "all methods": {"on_each_member's_sign": {"agree": 3, "disagree": 0}, "on_each_pair's_order": {"agree": 2, "disagree": 1}}, "HSE06-D3(BJ) against r²SCAN+rVV10": {"on_each_member's_sign": {"agree": 3, "disagree": 0}, "on_each_pair's_order": {"agree": 2, "disagree": 0, "too_close_to_tell": 1}, "mean_difference": 0.0267, "mean_absolute_difference_as_percent_of_the_mean_size": 1.9, "mean_absolute_difference_in_changes_between_members_as_percent_of_their_mean_size": 9.9}, "rev-vdW-DF2 against r²SCAN+rVV10": {"on_each_member's_sign": {"agree": 3, "disagree": 0}, "on_each_pair's_order": {"agree": 3, "disagree": 0}, "mean_difference": -0.187, "mean_absolute_difference_as_percent_of_the_mean_size": 9.0, "mean_absolute_difference_in_changes_between_members_as_percent_of_their_mean_size": 11.7}, "RPBE against r²SCAN+rVV10": {"on_each_member's_sign": {"agree": 3, "disagree": 0}, "on_each_pair's_order": {"agree": 2, "disagree": 1}, "mean_difference": 0.337, "mean_absolute_difference_as_percent_of_the_mean_size": 16.3, "mean_absolute_difference_in_changes_between_members_as_percent_of_their_mean_size": 55.0}, "ωB97M-V on a cluster against r²SCAN+rVV10": {"on_each_member's_sign": {"agree": 2, "disagree": 0}, "on_each_pair's_order": {"agree": 1, "disagree": 0}, "mean_difference": 0.225, "mean_absolute_difference_as_percent_of_the_mean_size": 10.2, "mean_absolute_difference_in_changes_between_members_as_percent_of_their_mean_size": 9.9}}}, {"quantity": "the largest rise on the whole way from the reactants to the products, any desorption included, in eV", "methods_and_checks": [{"for": ["Si(100)-(2×1), with one H on each dimer atom"], "about": "Plane-wave PAW DFT on slabs in VASP 6.6.1, with no zero-point terms. A learned potential proposed the structures, r²SCAN+rVV10 converged them, and any other method is a single point on those. This sort of step hasn't been checked against measurements. Where 17 of our saddles' energies from the gas were set against experiments, mostly for small molecules on silicon and metals, r²SCAN+rVV10 was off by 0.38 eV on average (70% of their mean size), and too low in 16. On the same structures the error was 0.30 eV (55%) in rev-vdW-DF2, 0.28 eV (51%) in RPBE. These checks, and any counts of repeated searches, are from calculations in our DFT code, another code. On our DFT code's structures for 81 cases, VASP's barriers and energies differed from that code's by a mean 0.016 eV in r²SCAN+rVV10 (1.4% of their mean size), by 0.009 eV or less in HSE06-D3(BJ) and RPBE (under 1%), and by 0.031 eV in rev-vdW-DF2 (3%). In the 38 quickest of 64 cases that were repeated whole, r²SCAN+rVV10's values differed by a median 0.013 eV (1%). But three of those searches ended with another path or site, and had values up to fourfold, or 1.5 eV, apart. RPBE has no dispersion term, so can put a state that dispersion binds, as it does a large adsorbed molecule, far too high. The methods' agreement is therefore also counted without it. A value “on a cluster” is a hybrid's on the slab, corrected to the named method on a cluster that is cut from it, and so isn't independent of that hybrid's."}, {"for": ["hydroxylated α-Al₂O₃(0001), with 15.3 bridging OH per nm²"], "about": "Plane-wave PAW DFT on slabs in VASP 6.6.1, with no zero-point terms. A learned potential proposed the structures, r²SCAN+rVV10 converged them, and any other method is a single point on those. This sort of step missed our check against measurements. Against 4 measured apparent activation energies, of silanes with silica's OH and of water with Al–CH₃, with zero-point terms added, r²SCAN+rVV10 was off by 0.27 eV on average (31% of their mean size), and too low in 2. On the same structures the error was 0.26 eV (30%) in HSE06-D3(BJ), 0.28 eV (33%) in rev-vdW-DF2, 0.48 eV (56%) in RPBE. Of 5 differences over 0.3 eV between those cases, r²SCAN+rVV10 had the right sign in 3, and was off by 0.45 eV (55%) on average. One reference was measured in supercritical CO₂, and one is our slope through two measured rates. No barrier of a metal precursor, or on a nitride, was checked. As a rough test of energies, one molecule's ligand exchanges in r²SCAN+rVV10 released this share of a whole cycle's measured heat, which includes the film's condensation: 72% for Al₂O₃. These checks, and any counts of repeated searches, are from calculations in our DFT code, another code. On our DFT code's structures for 81 cases, VASP's barriers and energies differed from that code's by a mean 0.016 eV in r²SCAN+rVV10 (1.4% of their mean size), by 0.009 eV or less in HSE06-D3(BJ) and RPBE (under 1%), and by 0.031 eV in rev-vdW-DF2 (3%). In the 38 quickest of 64 cases that were repeated whole, r²SCAN+rVV10's values differed by a median 0.013 eV (1%). But three of those searches ended with another path or site, and had values up to fourfold, or 1.5 eV, apart. RPBE has no dispersion term, so can put a state that dispersion binds, as it does a large adsorbed molecule, far too high. The methods' agreement is therefore also counted without it."}, {"for": ["β-Si₃N₄(0001) with 6.0 NH₂ and 6.0 NH per nm²"], "about": "Plane-wave PAW DFT on slabs in VASP 6.6.1, with no zero-point terms. A learned potential proposed the structures, r²SCAN+rVV10 converged them, and any other method is a single point on those. This sort of step missed our check against measurements. Against 4 measured apparent activation energies, of silanes with silica's OH and of water with Al–CH₃, with zero-point terms added, r²SCAN+rVV10 was off by 0.27 eV on average (31% of their mean size), and too low in 2. On the same structures the error was 0.26 eV (30%) in HSE06-D3(BJ), 0.28 eV (33%) in rev-vdW-DF2, 0.48 eV (56%) in RPBE. Of 5 differences over 0.3 eV between those cases, r²SCAN+rVV10 had the right sign in 3, and was off by 0.45 eV (55%) on average. One reference was measured in supercritical CO₂, and one is our slope through two measured rates. No barrier of a metal precursor, or on a nitride, was checked. As a rough test of energies, one molecule's ligand exchanges in r²SCAN+rVV10 released this share of a whole cycle's measured heat, which includes the film's condensation: 72% for Al₂O₃. These checks, and any counts of repeated searches, are from calculations in our DFT code, another code. On our DFT code's structures for 81 cases, VASP's barriers and energies differed from that code's by a mean 0.016 eV in r²SCAN+rVV10 (1.4% of their mean size), by 0.009 eV or less in HSE06-D3(BJ) and RPBE (under 1%), and by 0.031 eV in rev-vdW-DF2 (3%). In the 38 quickest of 64 cases that were repeated whole, r²SCAN+rVV10's values differed by a median 0.013 eV (1%). But three of those searches ended with another path or site, and had values up to fourfold, or 1.5 eV, apart. RPBE has no dispersion term, so can put a state that dispersion binds, as it does a large adsorbed molecule, far too high. The methods' agreement is therefore also counted without it. A value “on a cluster” is a hybrid's on the slab, corrected to the named method on a cluster that is cut from it, and so isn't independent of that hybrid's."}], "members": [{"member": "Si(100)-(2×1), with one H on each dimer atom", "r²SCAN+rVV10": 2.76, "HSE06-D3(BJ)": 2.77, "rev-vdW-DF2": 2.51, "RPBE": 3.21, "ωB97M-V on a cluster": 3.04}, {"member": "hydroxylated α-Al₂O₃(0001), with 15.3 bridging OH per nm²", "note": "Its own record lists a doubt. Its saddle is very loose, or another motion's.", "r²SCAN+rVV10": 1.78, "HSE06-D3(BJ)": 1.76, "rev-vdW-DF2": 1.59, "RPBE": 2.43}, {"member": "β-Si₃N₄(0001) with 6.0 NH₂ and 6.0 NH per nm²", "r²SCAN+rVV10": 1.65, "CCSD(T) on a cluster": 1.86, "HSE06-D3(BJ)": 1.74, "rev-vdW-DF2": 1.53, "RPBE": 2.41, "ωB97M-V on a cluster": 1.82}], "agreement": {"margin": 0.03, "all methods but RPBE and ωB97M-V on a cluster and CCSD(T) on a cluster": {"on_each_member's_sign": {"agree": 3, "disagree": 0}, "on_each_pair's_order": {"agree": 2, "disagree": 0, "too_close_to_tell": 1}}, "all methods": {"on_each_member's_sign": {"agree": 3, "disagree": 0}, "on_each_pair's_order": {"agree": 2, "disagree": 0, "too_close_to_tell": 1}}, "HSE06-D3(BJ) against r²SCAN+rVV10": {"on_each_member's_sign": {"agree": 3, "disagree": 0}, "on_each_pair's_order": {"agree": 2, "disagree": 0, "too_close_to_tell": 1}, "mean_difference": 0.0267, "mean_absolute_difference_as_percent_of_the_mean_size": 1.9, "mean_absolute_difference_in_changes_between_members_as_percent_of_their_mean_size": 9.9}, "rev-vdW-DF2 against r²SCAN+rVV10": {"on_each_member's_sign": {"agree": 3, "disagree": 0}, "on_each_pair's_order": {"agree": 3, "disagree": 0}, "mean_difference": -0.187, "mean_absolute_difference_as_percent_of_the_mean_size": 9.0, "mean_absolute_difference_in_changes_between_members_as_percent_of_their_mean_size": 11.7}, "RPBE against r²SCAN+rVV10": {"on_each_member's_sign": {"agree": 3, "disagree": 0}, "on_each_pair's_order": {"agree": 2, "disagree": 0, "too_close_to_tell": 1}, "mean_difference": 0.62, "mean_absolute_difference_as_percent_of_the_mean_size": 30.0, "mean_absolute_difference_in_changes_between_members_as_percent_of_their_mean_size": 27.9}, "ωB97M-V on a cluster against r²SCAN+rVV10": {"on_each_member's_sign": {"agree": 2, "disagree": 0}, "on_each_pair's_order": {"agree": 1, "disagree": 0}, "mean_difference": 0.225, "mean_absolute_difference_as_percent_of_the_mean_size": 10.2, "mean_absolute_difference_in_changes_between_members_as_percent_of_their_mean_size": 9.9}}}, {"quantity": "the saddle's energy from the gas, in eV", "methods_and_checks": [{"for": ["Si(100)-(2×1), with one H on each dimer atom"], "about": "Plane-wave PAW DFT on slabs in VASP 6.6.1, with no zero-point terms. A learned potential proposed the structures, r²SCAN+rVV10 converged them, and any other method is a single point on those. This sort of step hasn't been checked against measurements. Where 17 of our saddles' energies from the gas were set against experiments, mostly for small molecules on silicon and metals, r²SCAN+rVV10 was off by 0.38 eV on average (70% of their mean size), and too low in 16. On the same structures the error was 0.30 eV (55%) in rev-vdW-DF2, 0.28 eV (51%) in RPBE. These checks, and any counts of repeated searches, are from calculations in our DFT code, another code. On our DFT code's structures for 81 cases, VASP's barriers and energies differed from that code's by a mean 0.016 eV in r²SCAN+rVV10 (1.4% of their mean size), by 0.009 eV or less in HSE06-D3(BJ) and RPBE (under 1%), and by 0.031 eV in rev-vdW-DF2 (3%). In the 38 quickest of 64 cases that were repeated whole, r²SCAN+rVV10's values differed by a median 0.013 eV (1%). But three of those searches ended with another path or site, and had values up to fourfold, or 1.5 eV, apart. RPBE has no dispersion term, so can put a state that dispersion binds, as it does a large adsorbed molecule, far too high. The methods' agreement is therefore also counted without it. A value “on a cluster” is a hybrid's on the slab, corrected to the named method on a cluster that is cut from it, and so isn't independent of that hybrid's."}, {"for": ["hydroxylated α-Al₂O₃(0001), with 15.3 bridging OH per nm²"], "about": "Plane-wave PAW DFT on slabs in VASP 6.6.1, with no zero-point terms. A learned potential proposed the structures, r²SCAN+rVV10 converged them, and any other method is a single point on those. This sort of step missed our check against measurements. Against 4 measured apparent activation energies, of silanes with silica's OH and of water with Al–CH₃, with zero-point terms added, r²SCAN+rVV10 was off by 0.27 eV on average (31% of their mean size), and too low in 2. On the same structures the error was 0.26 eV (30%) in HSE06-D3(BJ), 0.28 eV (33%) in rev-vdW-DF2, 0.48 eV (56%) in RPBE. Of 5 differences over 0.3 eV between those cases, r²SCAN+rVV10 had the right sign in 3, and was off by 0.45 eV (55%) on average. One reference was measured in supercritical CO₂, and one is our slope through two measured rates. No barrier of a metal precursor, or on a nitride, was checked. As a rough test of energies, one molecule's ligand exchanges in r²SCAN+rVV10 released this share of a whole cycle's measured heat, which includes the film's condensation: 72% for Al₂O₃. These checks, and any counts of repeated searches, are from calculations in our DFT code, another code. On our DFT code's structures for 81 cases, VASP's barriers and energies differed from that code's by a mean 0.016 eV in r²SCAN+rVV10 (1.4% of their mean size), by 0.009 eV or less in HSE06-D3(BJ) and RPBE (under 1%), and by 0.031 eV in rev-vdW-DF2 (3%). In the 38 quickest of 64 cases that were repeated whole, r²SCAN+rVV10's values differed by a median 0.013 eV (1%). But three of those searches ended with another path or site, and had values up to fourfold, or 1.5 eV, apart. RPBE has no dispersion term, so can put a state that dispersion binds, as it does a large adsorbed molecule, far too high. The methods' agreement is therefore also counted without it."}, {"for": ["β-Si₃N₄(0001) with 6.0 NH₂ and 6.0 NH per nm²"], "about": "Plane-wave PAW DFT on slabs in VASP 6.6.1, with no zero-point terms. A learned potential proposed the structures, r²SCAN+rVV10 converged them, and any other method is a single point on those. This sort of step missed our check against measurements. Against 4 measured apparent activation energies, of silanes with silica's OH and of water with Al–CH₃, with zero-point terms added, r²SCAN+rVV10 was off by 0.27 eV on average (31% of their mean size), and too low in 2. On the same structures the error was 0.26 eV (30%) in HSE06-D3(BJ), 0.28 eV (33%) in rev-vdW-DF2, 0.48 eV (56%) in RPBE. Of 5 differences over 0.3 eV between those cases, r²SCAN+rVV10 had the right sign in 3, and was off by 0.45 eV (55%) on average. One reference was measured in supercritical CO₂, and one is our slope through two measured rates. No barrier of a metal precursor, or on a nitride, was checked. As a rough test of energies, one molecule's ligand exchanges in r²SCAN+rVV10 released this share of a whole cycle's measured heat, which includes the film's condensation: 72% for Al₂O₃. These checks, and any counts of repeated searches, are from calculations in our DFT code, another code. On our DFT code's structures for 81 cases, VASP's barriers and energies differed from that code's by a mean 0.016 eV in r²SCAN+rVV10 (1.4% of their mean size), by 0.009 eV or less in HSE06-D3(BJ) and RPBE (under 1%), and by 0.031 eV in rev-vdW-DF2 (3%). In the 38 quickest of 64 cases that were repeated whole, r²SCAN+rVV10's values differed by a median 0.013 eV (1%). But three of those searches ended with another path or site, and had values up to fourfold, or 1.5 eV, apart. RPBE has no dispersion term, so can put a state that dispersion binds, as it does a large adsorbed molecule, far too high. The methods' agreement is therefore also counted without it. A value “on a cluster” is a hybrid's on the slab, corrected to the named method on a cluster that is cut from it, and so isn't independent of that hybrid's."}], "members": [{"member": "Si(100)-(2×1), with one H on each dimer atom", "r²SCAN+rVV10": 2.27, "HSE06-D3(BJ)": 2.18, "rev-vdW-DF2": 2.02, "RPBE": 3.21, "ωB97M-V on a cluster": 2.46}, {"member": "hydroxylated α-Al₂O₃(0001), with 15.3 bridging OH per nm²", "note": "Its own record lists a doubt. Its saddle is very loose, or another motion's.", "r²SCAN+rVV10": 0.94, "HSE06-D3(BJ)": 0.88, "rev-vdW-DF2": 0.86, "RPBE": 2.43}, {"member": "β-Si₃N₄(0001) with 6.0 NH₂ and 6.0 NH per nm²", "r²SCAN+rVV10": 0.96, "CCSD(T) on a cluster": 1.18, "HSE06-D3(BJ)": 1.04, "rev-vdW-DF2": 0.94, "RPBE": 2.41, "ωB97M-V on a cluster": 1.13}], "agreement": {"margin": 0.03, "all methods but RPBE and ωB97M-V on a cluster and CCSD(T) on a cluster": {"on_each_member's_sign": {"agree": 3, "disagree": 0}, "on_each_pair's_order": {"agree": 2, "disagree": 0, "too_close_to_tell": 1}}, "all methods": {"on_each_member's_sign": {"agree": 3, "disagree": 0}, "on_each_pair's_order": {"agree": 2, "disagree": 0, "too_close_to_tell": 1}}, "HSE06-D3(BJ) against r²SCAN+rVV10": {"on_each_member's_sign": {"agree": 3, "disagree": 0}, "on_each_pair's_order": {"agree": 2, "disagree": 0, "too_close_to_tell": 1}, "mean_difference": -0.0233, "mean_absolute_difference_as_percent_of_the_mean_size": 5.5, "mean_absolute_difference_in_changes_between_members_as_percent_of_their_mean_size": 12.8}, "rev-vdW-DF2 against r²SCAN+rVV10": {"on_each_member's_sign": {"agree": 3, "disagree": 0}, "on_each_pair's_order": {"agree": 2, "disagree": 0, "too_close_to_tell": 1}, "mean_difference": -0.117, "mean_absolute_difference_as_percent_of_the_mean_size": 8.4, "mean_absolute_difference_in_changes_between_members_as_percent_of_their_mean_size": 17.3}, "RPBE against r²SCAN+rVV10": {"on_each_member's_sign": {"agree": 3, "disagree": 0}, "on_each_pair's_order": {"agree": 2, "disagree": 0, "too_close_to_tell": 1}, "mean_difference": 1.29, "mean_absolute_difference_as_percent_of_the_mean_size": 93.0, "mean_absolute_difference_in_changes_between_members_as_percent_of_their_mean_size": 41.4}, "ωB97M-V on a cluster against r²SCAN+rVV10": {"on_each_member's_sign": {"agree": 2, "disagree": 0}, "on_each_pair's_order": {"agree": 1, "disagree": 0}, "mean_difference": 0.18, "mean_absolute_difference_as_percent_of_the_mean_size": 11.1, "mean_absolute_difference_in_changes_between_members_as_percent_of_their_mean_size": 1.5}}}, {"quantity": "the adsorption energy, in eV", "methods_and_checks": [{"for": ["Si(100)-(2×1), with one H on each dimer atom"], "about": "Plane-wave PAW DFT on slabs in VASP 6.6.1, with no zero-point terms. A learned potential proposed the structures, r²SCAN+rVV10 converged them, and any other method is a single point on those. This sort of step hasn't been checked against measurements. Where 17 of our saddles' energies from the gas were set against experiments, mostly for small molecules on silicon and metals, r²SCAN+rVV10 was off by 0.38 eV on average (70% of their mean size), and too low in 16. On the same structures the error was 0.30 eV (55%) in rev-vdW-DF2, 0.28 eV (51%) in RPBE. These checks, and any counts of repeated searches, are from calculations in our DFT code, another code. On our DFT code's structures for 81 cases, VASP's barriers and energies differed from that code's by a mean 0.016 eV in r²SCAN+rVV10 (1.4% of their mean size), by 0.009 eV or less in HSE06-D3(BJ) and RPBE (under 1%), and by 0.031 eV in rev-vdW-DF2 (3%). In the 38 quickest of 64 cases that were repeated whole, r²SCAN+rVV10's values differed by a median 0.013 eV (1%). But three of those searches ended with another path or site, and had values up to fourfold, or 1.5 eV, apart. RPBE has no dispersion term, so can put a state that dispersion binds, as it does a large adsorbed molecule, far too high. The methods' agreement is therefore also counted without it. A value “on a cluster” is a hybrid's on the slab, corrected to the named method on a cluster that is cut from it, and so isn't independent of that hybrid's."}, {"for": ["hydroxylated α-Al₂O₃(0001), with 15.3 bridging OH per nm²"], "about": "Plane-wave PAW DFT on slabs in VASP 6.6.1, with no zero-point terms. A learned potential proposed the structures, r²SCAN+rVV10 converged them, and any other method is a single point on those. This sort of step missed our check against measurements. Against 4 measured apparent activation energies, of silanes with silica's OH and of water with Al–CH₃, with zero-point terms added, r²SCAN+rVV10 was off by 0.27 eV on average (31% of their mean size), and too low in 2. On the same structures the error was 0.26 eV (30%) in HSE06-D3(BJ), 0.28 eV (33%) in rev-vdW-DF2, 0.48 eV (56%) in RPBE. Of 5 differences over 0.3 eV between those cases, r²SCAN+rVV10 had the right sign in 3, and was off by 0.45 eV (55%) on average. One reference was measured in supercritical CO₂, and one is our slope through two measured rates. No barrier of a metal precursor, or on a nitride, was checked. As a rough test of energies, one molecule's ligand exchanges in r²SCAN+rVV10 released this share of a whole cycle's measured heat, which includes the film's condensation: 72% for Al₂O₃. These checks, and any counts of repeated searches, are from calculations in our DFT code, another code. On our DFT code's structures for 81 cases, VASP's barriers and energies differed from that code's by a mean 0.016 eV in r²SCAN+rVV10 (1.4% of their mean size), by 0.009 eV or less in HSE06-D3(BJ) and RPBE (under 1%), and by 0.031 eV in rev-vdW-DF2 (3%). In the 38 quickest of 64 cases that were repeated whole, r²SCAN+rVV10's values differed by a median 0.013 eV (1%). But three of those searches ended with another path or site, and had values up to fourfold, or 1.5 eV, apart. RPBE has no dispersion term, so can put a state that dispersion binds, as it does a large adsorbed molecule, far too high. The methods' agreement is therefore also counted without it."}, {"for": ["β-Si₃N₄(0001) with 6.0 NH₂ and 6.0 NH per nm²"], "about": "Plane-wave PAW DFT on slabs in VASP 6.6.1, with no zero-point terms. A learned potential proposed the structures, r²SCAN+rVV10 converged them, and any other method is a single point on those. This sort of step missed our check against measurements. Against 4 measured apparent activation energies, of silanes with silica's OH and of water with Al–CH₃, with zero-point terms added, r²SCAN+rVV10 was off by 0.27 eV on average (31% of their mean size), and too low in 2. On the same structures the error was 0.26 eV (30%) in HSE06-D3(BJ), 0.28 eV (33%) in rev-vdW-DF2, 0.48 eV (56%) in RPBE. Of 5 differences over 0.3 eV between those cases, r²SCAN+rVV10 had the right sign in 3, and was off by 0.45 eV (55%) on average. One reference was measured in supercritical CO₂, and one is our slope through two measured rates. No barrier of a metal precursor, or on a nitride, was checked. As a rough test of energies, one molecule's ligand exchanges in r²SCAN+rVV10 released this share of a whole cycle's measured heat, which includes the film's condensation: 72% for Al₂O₃. These checks, and any counts of repeated searches, are from calculations in our DFT code, another code. On our DFT code's structures for 81 cases, VASP's barriers and energies differed from that code's by a mean 0.016 eV in r²SCAN+rVV10 (1.4% of their mean size), by 0.009 eV or less in HSE06-D3(BJ) and RPBE (under 1%), and by 0.031 eV in rev-vdW-DF2 (3%). In the 38 quickest of 64 cases that were repeated whole, r²SCAN+rVV10's values differed by a median 0.013 eV (1%). But three of those searches ended with another path or site, and had values up to fourfold, or 1.5 eV, apart. RPBE has no dispersion term, so can put a state that dispersion binds, as it does a large adsorbed molecule, far too high. The methods' agreement is therefore also counted without it. A value “on a cluster” is a hybrid's on the slab, corrected to the named method on a cluster that is cut from it, and so isn't independent of that hybrid's."}], "members": [{"member": "Si(100)-(2×1), with one H on each dimer atom", "r²SCAN+rVV10": -0.49, "HSE06-D3(BJ)": -0.58, "rev-vdW-DF2": -0.49, "RPBE": 0.43, "ωB97M-V on a cluster": -0.58}, {"member": "hydroxylated α-Al₂O₃(0001), with 15.3 bridging OH per nm²", "note": "Its own record lists a doubt.", "r²SCAN+rVV10": -0.84, "HSE06-D3(BJ)": -0.88, "rev-vdW-DF2": -0.73, "RPBE": 0.27}, {"member": "β-Si₃N₄(0001) with 6.0 NH₂ and 6.0 NH per nm²", "r²SCAN+rVV10": -0.68, "CCSD(T) on a cluster": -0.68, "HSE06-D3(BJ)": -0.69, "rev-vdW-DF2": -0.59, "RPBE": 0.15, "ωB97M-V on a cluster": -0.69}], "agreement": {"margin": 0.03, "all methods but RPBE and ωB97M-V on a cluster and CCSD(T) on a cluster": {"on_each_member's_sign": {"agree": 3, "disagree": 0}, "on_each_pair's_order": {"agree": 3, "disagree": 0}}, "all methods": {"on_each_member's_sign": {"agree": 0, "disagree": 3}, "on_each_pair's_order": {"agree": 2, "disagree": 1}}, "HSE06-D3(BJ) against r²SCAN+rVV10": {"on_each_member's_sign": {"agree": 3, "disagree": 0}, "on_each_pair's_order": {"agree": 3, "disagree": 0}, "mean_difference": -0.0467, "mean_absolute_difference_as_percent_of_the_mean_size": 7.0, "mean_absolute_difference_in_changes_between_members_as_percent_of_their_mean_size": 22.9}, "rev-vdW-DF2 against r²SCAN+rVV10": {"on_each_member's_sign": {"agree": 3, "disagree": 0}, "on_each_pair's_order": {"agree": 3, "disagree": 0}, "mean_difference": 0.0667, "mean_absolute_difference_as_percent_of_the_mean_size": 10.0, "mean_absolute_difference_in_changes_between_members_as_percent_of_their_mean_size": 31.4}, "RPBE against r²SCAN+rVV10": {"on_each_member's_sign": {"agree": 0, "disagree": 3}, "on_each_pair's_order": {"agree": 2, "disagree": 1}, "mean_difference": 0.953, "mean_absolute_difference_as_percent_of_the_mean_size": 142.3, "mean_absolute_difference_in_changes_between_members_as_percent_of_their_mean_size": 80.0}, "ωB97M-V on a cluster against r²SCAN+rVV10": {"on_each_member's_sign": {"agree": 2, "disagree": 0}, "on_each_pair's_order": {"agree": 1, "disagree": 0}, "mean_difference": -0.05, "mean_absolute_difference_as_percent_of_the_mean_size": 8.5, "mean_absolute_difference_in_changes_between_members_as_percent_of_their_mean_size": 42.1}}}, {"quantity": "the reaction energy, in eV", "methods_and_checks": [{"for": ["Si(100)-(2×1), with one H on each dimer atom"], "about": "Plane-wave PAW DFT on slabs in VASP 6.6.1, with no zero-point terms. A learned potential proposed the structures, r²SCAN+rVV10 converged them, and any other method is a single point on those. This sort of step hasn't been checked against measurements. Where 17 of our saddles' energies from the gas were set against experiments, mostly for small molecules on silicon and metals, r²SCAN+rVV10 was off by 0.38 eV on average (70% of their mean size), and too low in 16. On the same structures the error was 0.30 eV (55%) in rev-vdW-DF2, 0.28 eV (51%) in RPBE. These checks, and any counts of repeated searches, are from calculations in our DFT code, another code. On our DFT code's structures for 81 cases, VASP's barriers and energies differed from that code's by a mean 0.016 eV in r²SCAN+rVV10 (1.4% of their mean size), by 0.009 eV or less in HSE06-D3(BJ) and RPBE (under 1%), and by 0.031 eV in rev-vdW-DF2 (3%). In the 38 quickest of 64 cases that were repeated whole, r²SCAN+rVV10's values differed by a median 0.013 eV (1%). But three of those searches ended with another path or site, and had values up to fourfold, or 1.5 eV, apart. RPBE has no dispersion term, so can put a state that dispersion binds, as it does a large adsorbed molecule, far too high. The methods' agreement is therefore also counted without it. A value “on a cluster” is a hybrid's on the slab, corrected to the named method on a cluster that is cut from it, and so isn't independent of that hybrid's."}, {"for": ["hydroxylated α-Al₂O₃(0001), with 15.3 bridging OH per nm²"], "about": "Plane-wave PAW DFT on slabs in VASP 6.6.1, with no zero-point terms. A learned potential proposed the structures, r²SCAN+rVV10 converged them, and any other method is a single point on those. This sort of step missed our check against measurements. Against 4 measured apparent activation energies, of silanes with silica's OH and of water with Al–CH₃, with zero-point terms added, r²SCAN+rVV10 was off by 0.27 eV on average (31% of their mean size), and too low in 2. On the same structures the error was 0.26 eV (30%) in HSE06-D3(BJ), 0.28 eV (33%) in rev-vdW-DF2, 0.48 eV (56%) in RPBE. Of 5 differences over 0.3 eV between those cases, r²SCAN+rVV10 had the right sign in 3, and was off by 0.45 eV (55%) on average. One reference was measured in supercritical CO₂, and one is our slope through two measured rates. No barrier of a metal precursor, or on a nitride, was checked. As a rough test of energies, one molecule's ligand exchanges in r²SCAN+rVV10 released this share of a whole cycle's measured heat, which includes the film's condensation: 72% for Al₂O₃. These checks, and any counts of repeated searches, are from calculations in our DFT code, another code. On our DFT code's structures for 81 cases, VASP's barriers and energies differed from that code's by a mean 0.016 eV in r²SCAN+rVV10 (1.4% of their mean size), by 0.009 eV or less in HSE06-D3(BJ) and RPBE (under 1%), and by 0.031 eV in rev-vdW-DF2 (3%). In the 38 quickest of 64 cases that were repeated whole, r²SCAN+rVV10's values differed by a median 0.013 eV (1%). But three of those searches ended with another path or site, and had values up to fourfold, or 1.5 eV, apart. RPBE has no dispersion term, so can put a state that dispersion binds, as it does a large adsorbed molecule, far too high. The methods' agreement is therefore also counted without it."}, {"for": ["β-Si₃N₄(0001) with 6.0 NH₂ and 6.0 NH per nm²"], "about": "Plane-wave PAW DFT on slabs in VASP 6.6.1, with no zero-point terms. A learned potential proposed the structures, r²SCAN+rVV10 converged them, and any other method is a single point on those. This sort of step missed our check against measurements. Against 4 measured apparent activation energies, of silanes with silica's OH and of water with Al–CH₃, with zero-point terms added, r²SCAN+rVV10 was off by 0.27 eV on average (31% of their mean size), and too low in 2. On the same structures the error was 0.26 eV (30%) in HSE06-D3(BJ), 0.28 eV (33%) in rev-vdW-DF2, 0.48 eV (56%) in RPBE. Of 5 differences over 0.3 eV between those cases, r²SCAN+rVV10 had the right sign in 3, and was off by 0.45 eV (55%) on average. One reference was measured in supercritical CO₂, and one is our slope through two measured rates. No barrier of a metal precursor, or on a nitride, was checked. As a rough test of energies, one molecule's ligand exchanges in r²SCAN+rVV10 released this share of a whole cycle's measured heat, which includes the film's condensation: 72% for Al₂O₃. These checks, and any counts of repeated searches, are from calculations in our DFT code, another code. On our DFT code's structures for 81 cases, VASP's barriers and energies differed from that code's by a mean 0.016 eV in r²SCAN+rVV10 (1.4% of their mean size), by 0.009 eV or less in HSE06-D3(BJ) and RPBE (under 1%), and by 0.031 eV in rev-vdW-DF2 (3%). In the 38 quickest of 64 cases that were repeated whole, r²SCAN+rVV10's values differed by a median 0.013 eV (1%). But three of those searches ended with another path or site, and had values up to fourfold, or 1.5 eV, apart. RPBE has no dispersion term, so can put a state that dispersion binds, as it does a large adsorbed molecule, far too high. The methods' agreement is therefore also counted without it. A value “on a cluster” is a hybrid's on the slab, corrected to the named method on a cluster that is cut from it, and so isn't independent of that hybrid's."}], "members": [{"member": "Si(100)-(2×1), with one H on each dimer atom", "r²SCAN+rVV10": 0.34, "HSE06-D3(BJ)": 0.12, "rev-vdW-DF2": 0.17, "RPBE": 0.66, "ωB97M-V on a cluster": 0.31}, {"member": "hydroxylated α-Al₂O₃(0001), with 15.3 bridging OH per nm²", "note": "Its own record lists a doubt.", "r²SCAN+rVV10": -0.7, "HSE06-D3(BJ)": -0.86, "rev-vdW-DF2": -0.64, "RPBE": 0.13}, {"member": "β-Si₃N₄(0001) with 6.0 NH₂ and 6.0 NH per nm²", "r²SCAN+rVV10": -0.37, "HSE06-D3(BJ)": -0.55, "rev-vdW-DF2": -0.37, "RPBE": 0.17}], "agreement": {"margin": 0.03, "all methods but RPBE and ωB97M-V on a cluster": {"on_each_member's_sign": {"agree": 3, "disagree": 0}, "on_each_pair's_order": {"agree": 3, "disagree": 0}}, "all methods": {"on_each_member's_sign": {"agree": 1, "disagree": 2}, "on_each_pair's_order": {"agree": 3, "disagree": 0}}, "HSE06-D3(BJ) against r²SCAN+rVV10": {"on_each_member's_sign": {"agree": 3, "disagree": 0}, "on_each_pair's_order": {"agree": 3, "disagree": 0}, "mean_difference": -0.187, "mean_absolute_difference_as_percent_of_the_mean_size": 39.7, "mean_absolute_difference_in_changes_between_members_as_percent_of_their_mean_size": 5.8}, "rev-vdW-DF2 against r²SCAN+rVV10": {"on_each_member's_sign": {"agree": 3, "disagree": 0}, "on_each_pair's_order": {"agree": 3, "disagree": 0}, "mean_difference": -0.0367, "mean_absolute_difference_as_percent_of_the_mean_size": 16.3, "mean_absolute_difference_in_changes_between_members_as_percent_of_their_mean_size": 22.1}, "RPBE against r²SCAN+rVV10": {"on_each_member's_sign": {"agree": 1, "disagree": 2}, "on_each_pair's_order": {"agree": 3, "disagree": 0}, "mean_difference": 0.563, "mean_absolute_difference_as_percent_of_the_mean_size": 119.9, "mean_absolute_difference_in_changes_between_members_as_percent_of_their_mean_size": 49.0}}}]}